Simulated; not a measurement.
{"formula": "CuNi4S8", "space_group": "F-43m", "property": "magnetic moments under pressure", "method": {"name": "r²SCAN, from cells of slightly less and more volume with the shape and atoms relaxed, at 0 K", "program": "dft", "known_error": "In our tests of r²SCAN on three strongly magnetic metals, the net moment's fall with pressure was within 12% of the measured one in two of them, but three times too small in YFe₂, and in 29 crystals whose d ln m/d ln V was 1 or more, another meta-GGA found no magnetic order in half, and typically differed by a factor of two in the rest."}, "caution": "The crystal's structure or ground state is in some doubt; see the notes after the results.", "structure": {"cell": {"a": 9.47}, "sites": [["Cu", "4a", 0, 0, 0], ["Ni", "16e", 0.3774, 0.3774, 0.3774], ["S", "16e", 0.1364, 0.1364, 0.1364], ["S", "16e", 0.6138, 0.6138, 0.6138]], "relaxed_in": "r²SCAN", "starting_structure": "a calculated one from the Alexandria database"}, "values": {"log_moment_slope_with_log_volume": null, "hydrostatic_bulk_modulus_GPa": 83.1}, "ground_state": {"method": "r²SCAN", "program": "dft", "energy_above_hull_meV_per_atom": 52, "magnetic_order": "ferromagnetic", "kind_of_order_is_decided_in_this_method": false}, "notes_on_the_results": {"notes": ["With 2% less and more volume (steps of 0.02 in ln V), and the shape and atoms relaxed, in the same magnetic order, the pressure changes by +1.73 and −1.59 GPa, which is a bulk modulus of 83.1 GPa.", "The moments are lost when squeezed, so no slope is given. From the squeezed cell to the stretched one, the integral of the spin density's size is 0.000, 0.061 and 0.074 μB per atom.", "The remaining notes are on the crystal's structure and ground state.", "The magnetic order is undecided, since the lowest states are too close to rank with confidence. DFT often gives a metal weak moments that the real one lacks, so this one's may not be real."]}, "run_times": {"this_property": ["r²SCAN relaxation in a fixed cell, 4 runs (13 atoms, 432 k-points, spin-polarised): from 16 s (2 steps) to 32 s (4 steps) on 16 vCPUs (AMD EPYC), summing to 1.7 min."]}}